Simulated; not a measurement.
{"formula": "La2PtZn3", "space_group": "Pmm2", "property": "optical response and colour of a metal", "method": {"name": "r²SCAN", "program": "dft", "known_error": "In our tests on 21 metals, its reflectance near 633 nm missed the measured one by 4 percentage points in the median, but by 19 to 28 in copper, TiN and AuAl₂, and in an earlier test by 38 in VN."}, "notes": ["The spectrum is that of independent particles, without local fields or spin–orbit coupling. The free electrons' damping isn't calculated, but taken as 0.1 eV. The transitions between bands are smeared by 0.1 eV, and their lifetimes, which would smooth peaks and dips, are left out.", "A reflectance is a flat surface's at normal incidence, and the colour is that of its mirror reflection in daylight. They and ε are means over polarisations. The film is free-standing and has that mean ε, and the sunlight is AM1.5G. The sphere is far smaller than the wavelength, and a value for a range is a mean over photon energy.", "r²SCAN misplaces the f levels of La, so the transitions from or to them are unreliable.", "The lowest plasmon is taken as the first energy at which ε₁ rises through zero with an ε₂ under 2, or under 5 if that zero is sharp. The strongest peak of energy loss can lie far higher. Over 8 eV ε₁ often grazes zero, so the plasmon can be many eV wide, and another zero could have counted. Its energy hasn't been tested against measurement."], "structure": {"cell": {"a": 3.895, "b": 4.501, "c": 7.768}, "sites": [["La", "1a", 0, 0, 0], ["La", "1b", 0, 0.5, 0.4649], ["Pt", "1c", 0.5, 0, 0.3149], ["Zn", "1c", 0.5, 0, 0.6543], ["Zn", "1d", 0.5, 0.5, 0.1399], ["Zn", "1d", 0.5, 0.5, 0.8095]], "relaxed_in": "r²SCAN", "starting_structure": "a calculated one from the Alexandria database"}, "values": {"unscreened_plasma_energy_of_free_electrons_eV": 3.58, "least_unscreened_plasma_energy_over_polarisations_eV": 2.98, "polarisation_of_plasmon_and_onset": "along a", "lowest_plasmon_eV": 12.16, "interband_onset_eV": null, "reflectance_percent": {"450 nm": 49, "550 nm": 56, "633 nm": 67, "650 nm": 68}, "permittivity_at_633_nm": {"ε1": -9.7, "ε2": 11}, "interband_ε2": {"0.5 eV": 134, "0.75 eV": 71, "1 eV": 49, "1.25 eV": 28, "1.5 eV": 18, "2 eV": 10, "3 eV": 7.6, "5 eV": 6.2}, "plasmonic_quality_−ε1/ε2_at_633_nm": 0.89, "colour_CIELAB": {"L*": 81, "a*": 3, "b*": 8, "C*": 9}, "sunlight_absorbed_by_an_opaque_piece_percent": 33, "daylight_through_a_10_nm_film_percent": 39, "width_of_hyperbolic_range_eV": 0.0, "absorption_of_a_small_sphere_in_water_um2_per_um3": {"400 to 700 nm": 28, "700 to 1350 nm": 4.3}, "mean_interband_ε2_from_800_to_2500_nm": 53}, "ground_state": {"method": "r²SCAN", "program": "dft", "energy_above_hull_meV_per_atom": 17, "magnetic_order": "none"}, "notes_on_the_results": {"notes": ["The free electrons' plasma energy is 3.58 eV (3.9 along a, 3.0 along b and 3.8 along c). The plasmon is given for light polarised along a, where the crystal conducts best. That polarisation's ε₁ first rises through zero at 4.95 eV, but with an ε₂ of 4.8 that is too damped to count as a plasmon. With such a loss a zero counts only if its width is under a fifth of its energy, and this one's width is 1.78 eV. The lowest zero that is sharp, or has little loss, is the plasmon at 12.16 eV.", "For light polarised along a, the ε₂ of the transitions between bands is already over 1 at 0.3 eV, the lowest energy that is looked at, so no onset is given. A clear window, in which it stays under 1 just above the plasmon, is looked for only where the plasmon lies under 5 eV.", "At 633 nm, depending on the polarisation, it reflects 63% along a, 67% along b and 70% along c, a contrast of 7 points.", "The absorption of a small sphere of it in water has no strong, clear peak between 0.5 and 5 eV, but rises to 70 μm² per μm³ by 5 eV. The sphere's plasmon needs ε₁ near −3.5 and a small ε₂.", "From 3.47 eV to 4.68 eV, ε₁ is negative for one polarisation and positive for another, and that is the widest of several such stretches. But to count as hyperbolic it has to be larger in size than ε₂ in both, and no such range is 0.05 eV wide. Within that stretch it comes nearest at 3.92 eV, where ε is −2.2 + 7.6i along a, 0.73 + 6.2i along b and 1.2 + 7.0i along c."]}, "run_times": {"this_property": ["r²SCAN single point with independent-particle optics (6 atoms, 432 k-points, 216-point k-mesh for the optics, 108 bands, k·p interpolation between the k-points): 89 s on 4 vCPUs (AMD EPYC)."]}}